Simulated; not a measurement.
{"formula": "ThB2O5", "space_group": "C2/c", "property": "band gap", "method": {"name": "HSE06, without phonons or spin–orbit coupling, but for the values that name the coupling", "program": "dft"}, "notes": ["The change that spin–orbit coupling makes to the gap is from HSE06 made self-consistent with it.", "Coordinates of k are in the reciprocal axes of the conventional cell."], "values": {"band_gap_eV": 6.94, "gap_type": "indirect", "valence_top_at": "zone-boundary point k = (1, 0, 0)", "conduction_bottom_at": "Γ", "least_direct_gap_eV": 7.02, "least_direct_gap_at": "Γ", "band_gap_with_spin_orbit_eV": 6.85, "gap_type_with_spin_orbit": "direct, or nearly so", "least_direct_gap_with_spin_orbit_eV": 6.85}, "structure": {"cell": {"a": 11.586, "b": 6.956, "c": 10.301, "beta": 101.52}, "sites": [["Th", "8f", 0.1818, 0.2009, 0.3066], ["B", "8f", 0.0254, 0.2542, 0.5], ["B", "8f", 0.1341, 0.3031, 0.8581], ["O", "8f", 0.024, 0.1949, 0.1253], ["O", "8f", 0.0361, 0.325, 0.9108], ["O", "8f", 0.1459, 0.2529, 0.5309], ["O", "8f", 0.1827, 0.4615, 0.8108], ["O", "8f", 0.1858, 0.1316, 0.8405]], "relaxed_in": "r²SCAN", "starting_structure": "a calculated one from the Materials Project"}, "ground_state": {"method": "r²SCAN", "program": "dft", "energy_above_hull_meV_per_atom": 8, "band_gap_eV": 5.5, "band_gap_with_spin_orbit_eV": 5.42, "magnetic_order": "none"}, "notes_on_the_results": {"on_the_method": {"known_error": "In our tests on 19 crystals other than halides to which it gave over 6 eV, HSE06 missed the measured gap, mostly an edge of absorption, by 0.65 eV on average, and was usually too narrow."}}, "run_times": {"this_property": ["HSE06 single point with band energies, 2 runs (32 atoms): 28 s (15 k-points, bands at 1 k-point) and 43 s (18 k-points, bands at 7 k-points) on 16 vCPUs (AMD EPYC).", "HSE06+SOC single point with band energies (32 atoms, 15 k-points, bands at 1 k-point): 2.3 min on 32 vCPUs (AMD EPYC).", "Together these used 93 vCPU-minutes."]}}